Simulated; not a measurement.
{"formula": "Fe2SeS3", "space_group": "Pm", "property": "refractive index and optical absorption", "method": {"name": "r²SCAN by independent particles, moved to HSE06's gap, without excitons, local fields, phonons or spin–orbit coupling", "program": "dft", "known_error": "In our tests on 54 crystals with direct gaps over 1.2 eV, it missed the refractive index measured below the gap by 3% on average, while Abbe numbers were about a quarter too high, and absorption near the edge was often only half the measured."}, "notes": ["The onsets share the error of HSE06's gap. In our tests on eight compounds of Cr, Fe, Co or Ni without moments, HSE06's gap was always wider than the measured one, by 0.5 to 2.3 eV, about as much as it lay above plain r²SCAN's.", "Coordinates of k are in the reciprocal axes of the conventional cell."], "caution": "Some of these results are doubtful; see the notes after them.", "values": {"refractive_index_at_long_wavelengths": 3.63, "electronic_permittivity": 13.2, "refractive_index_at_589_nm": 4.26, "refractive_index_at_589_nm_by_polarisation": {"along b": 3.99, "at 15° from c": 4.24, "at 14° from a": 4.55}, "birefringence_at_long_wavelengths": 0.366, "birefringence_at_589_nm": 0.565, "abbe_number": null, "onset_of_direct_absorption_at_1_per_μm_eV": 2.39, "onset_above_band_gap_eV": 0.48, "onset_of_direct_absorption_at_10_per_μm_eV": 2.48, "direct_absorption_at_589_nm_per_μm": 0, "efficiency_of_an_ideal_solar_cell_0.5_μm_thick_by_direct_absorption_percent": 11.1}, "structure": {"cell": {"a": 4.528, "b": 3.431, "c": 5.496, "beta": 90.92}, "sites": [["Fe", "1a", 0, 0, 0], ["Fe", "1b", 0.4854, 0.5, 0.5123], ["Se", "1a", 0.7895, 0, 0.382], ["S", "1a", 0.2037, 0, 0.6358], ["S", "1b", 0.2919, 0.5, 0.1292], ["S", "1b", 0.7, 0.5, 0.8816]], "relaxed_in": "r²SCAN", "starting_structure": "a calculated one from the Open Quantum Materials Database"}, "ground_state": {"method": "r²SCAN", "program": "dft", "energy_above_hull_meV_per_atom": 31, "magnetic_order": "none"}, "notes_on_the_results": {"notes": ["Every transition is moved up by 0.92 eV, which makes the least direct gap 2.39 eV, as in HSE06. The band gap in HSE06 is 1.90 eV, and without phonons nothing is absorbed between the two.", "The transition across r²SCAN's least direct gap, at a point near k = (0.44, 0.14, −0.06), is weak: its Kane energy 2|p|²/m is 0.48 eV, as a mean over polarisations. The first transition at that point whose mean Kane energy is 1 eV or more lies 2.07 eV higher. But absorption is strong just above that gap, so the transition across the least direct gap doesn't describe the edge.", "The polarisations' onsets lie close together: their spread, from where one reaches 1 per μm to where all do, is 0.07 eV.", "Up to 9 eV, the mean ε₂, smoothed, has peaks of 23 at 3.7 eV and 16 at 5.1 eV.", "The mean index rises by 0.8655 from 656 to 486 nm, for an Abbe number of 3.8, which doesn't count, since the crystal absorbs at or near those wavelengths.", "Sunlight (AM1.5G) offers 16.9 mA/cm² above the band gap of 1.90 eV, of which a film 500 nm thick on a mirror, with no reflection at its front, absorbs 7.6 by direct transitions. With only the radiative loss of a perfect absorber with that gap, a film's efficiency would be 11.1%. With so indirect a gap a real film also absorbs with a phonon's help, as silicon does, and could be far more efficient.", "If this gap lies between the filled and the empty d levels of Fe, HSE06 may overstate it, since in pyrite it sets such levels over 1 eV farther apart than GW does (Zhang and Jiang, 2021, Front. Chem. 9, 747972). The onsets would then be too high, and the index too low.", "The remaining notes are on the crystal's structure and ground state.", "At its size, the gap in r²SCAN is typically 20 to 40% too narrow, by our tests, and can be under half the real one."]}, "run_times": {"this_property": ["HSE06 single point with band energies (6 atoms, 180 k-points, bands at 12 k-points): 19 s on 16 vCPUs (AMD EPYC).", "r²SCAN single point with independent-particle optics, 2 runs (6 atoms, 180 k-points): 15 s (1 k-point for the optics, 19 empty bands) and 3.6 min (29 empty bands) on 4 vCPUs (AMD EPYC).", "Together these used 20 vCPU-minutes."]}}